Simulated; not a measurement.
{"formula": "ZnGa2TeO6", "space_group": "C2/c", "property": "dielectric response", "method": {"name": "r²SCAN perturbation theory, at 0 K", "program": "dft", "known_error": "In our tests against measurements, in r²SCAN, electronic permittivities of main-group and closed-shell compounds were typically 4% too high (65 crystals), and static ones under 20 were 4% off (85, mostly measured at room temperature)."}, "notes": ["The indices and the reflectance, at normal incidence, hold well below the gap and above the vibrations, and the polarisability is by Clausius and Mossotti's relation. A single permittivity is a mean over directions, and the single index and the reflectance follow from the mean electronic permittivity. The principal indices are listed lowest first, and the birefringence is their spread.", "Tensors have x along a and y in the plane of a and b, and a Born tensor is that of the atom at its site's listed position, with a row for each direction of the field. An element's sites are numbered in the structure's order.", "The listed frequencies are harmonic, at Γ and transverse, with each degenerate set given once. Stability away from Γ wasn't calculated.", "The values leave out spin–orbit coupling.", "The remaining notes are on the crystal's structure and ground state.", "The gap in r²SCAN is typically 20 to 30% too narrow, by our tests."], "caution": "Some of these results are doubtful; see the notes after them.", "structure": {"cell": {"a": 10.358, "b": 8.612, "c": 5.555, "beta": 103.03}, "sites": [["Zn", "4e", 0, 0.0953, 0.25], ["Ga", "8f", 0.211, 0.4021, 0.2617], ["Te", "4e", 0, 0.7188, 0.25], ["O", "8f", 0.1011, 0.1081, 0.6454], ["O", "8f", 0.1172, 0.235, 0.1015], ["O", "8f", 0.1638, 0.4317, 0.5545]], "relaxed_in": "r²SCAN", "starting_structure": "a calculated one from the Alexandria database"}, "values": {"static_permittivity": 15.1, "electronic_permittivity": 4.32, "ionic_permittivity": 10.7, "refractive_index": 2.08, "principal_refractive_indices": [2.021, 2.074, 2.139], "birefringence": 0.118, "reflectance_below_the_gap": 0.123, "electronic_polarisability_Å3_per_formula_unit": 15.1, "static_permittivity_tensor": [[13.4, 0, 1.6], [0, 11.4, 0], [1.6, 0, 20.3]], "electronic_permittivity_tensor": [[4.34, 0, -0.1], [0, 4.08, 0], [-0.1, 0, 4.53]], "born_charges_e": [{"site": "Zn", "mean": 2.35, "tensor": [[1.84, 0, -0.2], [0, 2.61, 0], [-0.41, 0, 2.6]]}, {"site": "Ga", "mean": 3.06, "tensor": [[3.33, -0.08, 0.18], [-0.29, 2.75, -0.11], [0.18, 0.37, 3.11]]}, {"site": "Te", "mean": 4.83, "tensor": [[4.5, 0, -0.31], [0, 4.17, 0], [-0.03, 0, 5.81]]}, {"site": "O1", "mean": -2.22, "tensor": [[-2.68, 0.8, 0.03], [0.51, -2.23, -0.13], [0.13, -0.44, -1.75]]}, {"site": "O2", "mean": -2.17, "tensor": [[-1.61, -0.18, -0.64], [-0.36, -1.79, -0.07], [-0.63, 0.22, -3.1]]}, {"site": "O3", "mean": -2.26, "tensor": [[-2.2, -0.27, 0.68], [-0.31, -2.13, -0.09], [0.55, -0.05, -2.47]]}], "infrared_active_frequencies_cm-1": [92, 103, 157, 164, 177, 193, 204, 213, 238, 243, 247, 286, 292, 318, 354, 383, 408, 430, 448, 496, 531, 596, 608, 688, 715, 716, 774], "permittivity_that_each_adds": [1.49, 0.63, 0.36, 0.27, 0.22, 0.15, 0.32, 1.48, 0.49, 0.17, 0.27, 0.37, 0.0, 0.13, 1.98, 0.54, 0.63, 0.26, 0.15, 0.09, 0.0, 0.32, 0.2, 0.08, 0.0, 0.13, 0.01], "other_optical_frequencies_cm-1": [73, 86, 100, 106, 129, 140, 141, 167, 192, 202, 216, 237, 252, 262, 284, 293, 340, 367, 408, 427, 459, 480, 481, 545, 603, 632, 655, 700, 727, 779], "highest_polar_longitudinal_frequency_cm-1": 787}, "ground_state": {"method": "r²SCAN", "program": "dft", "energy_above_hull_meV_per_atom": 72, "magnetic_order": "none"}, "notes_on_the_results": {"notes": ["The k-mesh may be coarse for the vibrations. It wasn't refined further, since a small error in their forces would change the static permittivity by under 4%.", "Of the 10.7 that the ions add to the mean permittivity, 1.98 comes from the vibration at 354 cm⁻¹ (kinetic energy 87% O), 1.49 from that at 92 cm⁻¹ (49% Zn, 26% Ga and 18% Te) and 1.48 from that at 213 cm⁻¹ (75% O and 20% Ga). The polar vibrations' mean frequency, weighted by what each adds and taken over inverse squares, is 172 cm⁻¹.", "The lowest optical vibration's kinetic energy is 48% Ga, 29% Zn and 16% O, and the highest one's 96% O.", "The structure's symmetry forbids piezoelectricity."]}, "run_times": {"this_property": ["r²SCAN DFPT Γ-point phonons, permittivity and Born charges with their ground state (20 atoms, 48 k-points, further k-points of its own for the field's response): 66 s on 16 vCPUs (Intel Xeon)."]}}